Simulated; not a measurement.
{"formula": "Ag3Fe(CN)6", "space_group": "P-31m", "property": "band gap", "method": {"name": "HSE06, without phonons or spin–orbit coupling", "program": "dft", "known_error": "In our tests on 44 magnetic insulators of 3d metals, HSE06 missed the measured gap, mostly an edge of absorption, by 0.7 eV on average, and was usually too wide."}, "notes": ["HSE06 can open a false gap in a magnetic chalcogenide, pnictide or intermetallic compound of V, Cr, Fe, Co or Ni that is really a metal, or make a real gap far too wide: in one of our tests three times the measured one.", "The remaining notes are on the crystal's structure and ground state.", "r²SCAN can choose the wrong magnetic order, or give one to a crystal that really has none."], "caution": "The crystal's structure or ground state is in some doubt; see the notes after the results.", "structure": {"cell": {"a": 6.642, "c": 7.526}, "sites": [["Ag", "3f", 0.5, 0, 0], ["Fe", "1b", 0, 0, 0.5], ["C", "6k", 0.2245, 0, 0.3431], ["N", "6k", 0.3471, 0, 0.2334]], "relaxed_in": "r²SCAN", "starting_structure": "a calculated one from the Materials Project"}, "values": {"band_gap_eV": 2.43, "gap_type": "direct", "valence_top_at": "A", "conduction_bottom_at": "A", "least_direct_gap_eV": 2.43, "sizes_of_the_largest_moments_within_atomic_spheres_μB": {"Fe": 0.9}}, "ground_state": {"method": "r²SCAN", "program": "dft", "energy_above_hull_meV_per_atom": 436, "band_gap_eV": 0.62, "magnetic_order": "ferromagnetic", "kind_of_order_is_decided_in_this_method": false}, "notes_on_the_results": {"notes": ["Both edges belong to the minority spin.", "The remaining notes are on the crystal's structure and ground state.", "The magnetic order is undecided, since the lowest states are too close to rank with confidence.", "The gap depends on the order: in r²SCAN and on the same k-points, another state, with opposed spins and no net moment, has a gap that is 0.08 eV wider.", "A distortion to a lower symmetry strains the crystal by up to 1.4% and shifts atoms by up to 0.03 Å, which is averaged out in the structure that is given."]}, "run_times": {"this_property": ["HSE06 single point with band energies (16 atoms, 24 k-points, bands at 2 k-points, spin-polarised): 51 s on 16 vCPUs (AMD EPYC)."]}}